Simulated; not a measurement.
{"material": "amorphous SiO₂/largely crystalline HfO₂ with an oxide layer of 75% Ca and 25% La", "family": "dipole layers between amorphous silica and largely crystalline hafnia", "design": {"dopant": "La", "codopant": "Ca", "share": 75}, "added_cations_1e14_per_cm2": {"Ca": 5.44, "La": 1.81}, "method": "Learned potentials made this structure. NEP89 quenched the two films, and PET-MAD relaxed them, and then, with every mass set to 25 u, melted the middle of the stack at 5000 K, held it at 3200 K for 4.5 ps, cooled it to 1400 K in 9 ps and then to 100 K, and relaxed it. r²SCAN at 500 eV (PAW, Γ point, dipole correction) then relaxed it for up to 12 steps, towards 0.12 eV/Å. Atoms tagged 0 stayed where the potentials put them, and those tagged 2 moved as one body. The undoped stacks' and crystalline oxides' values were calculated beforehand in the DFT code, with the same PAW files. A threshold shift is the vacuum step of a blank, which is the same stack with a layer of HfO₂, less this stack's.", "check_against_measurements": "This method missed its check: for six elements, differences between mean shifts were 0.32 V off, where 0.25 was allowed and predicting no change gives 0.44. That supports a large change's direction, and not its size. The other quantities are unchecked. No measured shift was compared for Ca.", "limits": "There is no silicon channel, gate metal or fixed charge, and the layer was put at the interface by hand. The potentials have no explicit long-range electrostatics. PET-MAD's energies favour large dipoles more than r²SCAN's do, so it probably exaggerates differences between layers. The slab's free faces can set its gap. The melt's height is fixed by an assumed volume for each oxide, which the added thickness mostly repeats.", "note": "This is one small glass. Its step scatters from glass to glass by 0.6 to 1.2 V, depending on the layer, so only the mean of many is a prediction. A state's shares are as the DFT code divides it among the atoms, and another division would give other shares.", "zero_of_the_shifts": "The blank only adds HfO₂ to HfO₂, which should shift nothing, yet its vacuum step lies 0.26 ± 0.05 V from that of the stack with no layer, for an unknown cause. So the zero of these shifts is unsure by about that much, and those from the blank were mostly more negative than the measured ones.", "threshold_shift_of_all_cells_V": {"mean": -0.811, "standard_error": 0.077, "cells": 128, "mean_from_the_stack_with_no_layer": -0.547}, "r2SCAN": {"vacuum_step_hafnia_less_silica_eV": -0.409, "slab_gap_eV": 4.053, "highest_filled_state_shares": {"O": 0.95, "Si": 0.0, "Hf": 0.05, "Ca": 0.0, "La": 0.0}, "lowest_empty_state_shares": {"O": 0.69, "Si": 0.16, "Hf": 0.03, "Ca": 0.12, "La": 0.01}, "threshold_shift_V": -1.208, "largest_force_left_eV_per_angstrom": 0.114, "dopants": {"Ca": {"effective_coordination_number": 4.42, "oxygen_bond_angstrom": 2.303, "share_of_its_oxygens_on_Si": 0.7, "share_of_its_oxygens_on_Hf": 0.39}, "La": {"effective_coordination_number": 5.01, "oxygen_bond_angstrom": 2.425, "share_of_its_oxygens_on_Si": 0.3, "share_of_its_oxygens_on_Hf": 0.7}}, "Si_O_Si_bridges": 40, "oxygens_on_one_Si": 16, "O_O_bonds": 0}, "structure_from_the_learned_potentials": {"cell_angstrom": [10.5, 10.5, 29.0], "elements": "O O O O Si O Si O O O O O Si O O Si Si Si O Si Si O O O Si O Si O O Si O O O Si O O O O O Si Si O O Si O O O O O Si Si O O O O O O Si Si O Si O O O Si Si O O Si O O Si O O Hf Hf O O O O O O O O O Hf Hf O Hf O Hf Hf Hf Hf O O Hf O Hf O O O O O O O O Hf Hf O Hf Hf Hf O O O Hf O O O O O O Hf O Hf O O O O O O Hf Hf O O O Hf O O O O Hf Hf O Ca O La Ca O O O Ca O Ca O La O O Ca Ca", "tags": "10110000110111101011100100001110110111110001000101110100000011100101001011211212112221121211122221221211121222221122222121121111121221211112221211111111111111111", "positions_angstrom": [[4.372, 8.674, 10.088], [8.443, 6.073, 7.888], [7.13, 5.503, 12.162], [8.042, 9.115, 12.754], [9.724, 2.888, 8.369], [2.887, 0.908, 8.074], [4.263, 3.494, 7.042], [10.034, 6.24, 5.878], [0.641, 8.979, 10.286], [0.704, 7.476, 14.256], [4.219, 4.968, 6.375], [9.191, 6.071, 10.678], [3.482, 1.784, 9.295], [5.633, 6.324, 10.056], [5.546, 5.303, 15.957], [7.697, 0.242, 5.899], [1.82, 1.466, 11.875], [8.454, 5.959, 6.255], [8.165, 1.07, 11.892], [5.532, 6.825, 16.557], [6.194, 5.007, 10.856], [3.634, 6.554, 8.237], [2.22, 6.694, 6.072], [0.168, 1.639, 11.757], [1.938, 1.7, 6.988], [7.77, 4.581, 5.665], [6.352, 8.117, 6.159], [4.83, 7.526, 6.014], [7.364, 4.502, 9.762], [7.192, 10.472, 12.746], [9.027, 3.648, 11.872], [3.028, 2.708, 6.286], [8.894, 8.796, 9.019], [8.723, 5.324, 9.289], [8.655, 2.882, 7.182], [9.182, 2.023, 9.652], [4.724, 0.375, 17.929], [5.104, 3.987, 11.42], [2.448, 2.422, 13.014], [9.204, 2.159, 11.27], [7.491, 9.409, 8.542], [9.236, 10.458, 5.456], [0.541, 7.594, 7.973], [0.544, 5.912, 13.855], [6.641, 9.567, 5.427], [3.904, 3.24, 8.634], [10.012, 4.357, 9.004], [6.726, 9.871, 9.842], [6.643, 8.289, 7.742], [4.211, 7.031, 9.714], [5.971, 3.789, 16.405], [4.609, 0.879, 9.984], [7.672, 0.173, 7.533], [9.394, 5.819, 13.397], [0.144, 10.117, 7.74], [0.609, 8.67, 5.572], [5.844, 3.1, 6.871], [0.024, 8.908, 8.821], [0.727, 7.261, 6.373], [7.322, 1.73, 5.347], [8.731, 5.242, 12.024], [1.415, 5.692, 12.554], [3.135, 6.506, 10.749], [1.306, 0.767, 5.815], [0.179, 10.134, 6.11], [5.274, 9.988, 10.48], [0.671, 2.4, 7.788], [5.211, 3.514, 17.881], [3.73, 6.478, 6.639], [7.495, 7.1, 5.613], [5.683, 10.293, 12.031], [7.357, 3.101, 6.253], [4.884, 8.807, 19.994], [7.314, 10.289, 17.531], [7.384, 7.12, 23.225], [0.88, 3.474, 19.538], [0.494, 7.379, 17.469], [8.532, 1.87, 23.653], [8.903, 7.074, 18.958], [8.858, 3.621, 21.84], [10.272, 10.306, 17.815], [10.1, 8.964, 20.024], [3.281, 5.366, 23.65], [0.884, 3.617, 21.647], [0.845, 8.869, 23.605], [0.979, 10.442, 19.519], [1.959, 0.683, 14.85], [8.533, 8.868, 23.653], [3.676, 2.095, 18.151], [6.132, 3.622, 21.64], [3.679, 7.302, 19.218], [1.305, 3.468, 16.35], [0.566, 7.111, 19.451], [7.384, 3.62, 23.226], [3.287, 8.873, 23.649], [6.091, 8.871, 23.594], [4.723, 8.872, 22.12], [2.332, 3.75, 18.115], [9.975, 8.87, 22.131], [3.286, 1.87, 23.649], [5.519, 2.684, 15.378], [3.603, 3.62, 21.832], [8.947, 8.477, 16.114], [6.698, 6.934, 17.692], [4.157, 7.282, 17.28], [3.608, 7.12, 21.84], [0.296, 10.087, 14.387], [4.723, 1.872, 22.119], [7.387, 0.119, 23.226], [0.842, 1.871, 23.608], [9.975, 1.871, 22.132], [2.137, 3.618, 23.23], [6.169, 0.065, 19.365], [2.819, 2.063, 16.26], [8.856, 7.123, 21.835], [6.087, 5.371, 23.597], [2.137, 7.12, 23.23], [6.134, 7.118, 21.638], [0.886, 7.123, 21.646], [5.031, 5.804, 19.907], [3.607, 0.123, 21.833], [2.103, 8.73, 19.405], [7.42, 1.787, 19.202], [2.142, 0.12, 23.231], [6.827, 0.589, 14.166], [6.937, 6.897, 19.724], [10.323, 5.184, 19.962], [10.279, 1.829, 20.005], [2.213, 1.534, 19.352], [0.839, 5.374, 23.598], [5.896, 7.82, 15.332], [8.529, 5.373, 23.649], [4.72, 5.37, 22.122], [0.506, 8.667, 15.888], [6.091, 1.873, 23.593], [2.234, 6.027, 19.471], [10.305, 3.476, 17.732], [6.412, 3.413, 19.557], [7.4, 8.959, 19.682], [8.86, 0.12, 21.84], [0.885, 0.119, 21.65], [6.134, 0.119, 21.64], [8.765, 8.909, 18.121], [9.971, 5.373, 22.125], [7.544, 3.707, 16.835], [7.891, 7.594, 14.338], [4.907, 1.94, 19.999], [5.272, 10.105, 15.79], [10.127, 9.882, 12.263], [2.163, 9.756, 16.195], [2.006, 10.419, 12.196], [2.392, 2.152, 10.459], [8.907, 5.268, 17.761], [0.806, 4.956, 15.124], [4.895, 2.073, 13.369], [0.319, 1.976, 15.566], [8.82, 1.641, 16.985], [7.586, 4.981, 19.606], [3.849, 0.337, 14.29], [2.028, 8.013, 11.815], [2.827, 4.409, 11.455]]}, "structure_after_r2SCAN": {"cell_angstrom": [10.5, 10.5, 29.0], "elements": "O O O O Si O Si O O O O O Si O O Si Si Si O Si Si O O O Si O Si O O Si O O O Si O O O O O Si Si O O Si O O O O O Si Si O O O O O O Si Si O Si O O O Si Si O O Si O O Si O O Hf Hf O O O O O O O O O Hf Hf O Hf O Hf Hf Hf Hf O O Hf O Hf O O O O O O O O Hf Hf O Hf Hf Hf O O O Hf O O O O O O Hf O Hf O O O O O O Hf Hf O O O Hf O O O O Hf Hf O Ca O La Ca O O O Ca O Ca O La O O Ca Ca", "tags": "10110000110111101011100100001110110111110001000101110100000011100101001011211212112221121211122221221211121222221122222121121111121221211112221211111111111111111", "positions_angstrom": [[4.359, 8.728, 10.043], [8.443, 6.073, 7.888], [7.051, 5.511, 12.118], [7.971, 9.227, 12.748], [9.724, 2.888, 8.369], [2.887, 0.908, 8.074], [4.263, 3.494, 7.042], [10.034, 6.24, 5.878], [0.661, 9.014, 10.266], [0.553, 7.858, 13.906], [4.219, 4.968, 6.375], [9.122, 6.107, 10.64], [3.462, 1.8, 9.29], [5.646, 6.38, 10.007], [5.322, 5.628, 15.671], [7.697, 0.242, 5.899], [1.715, 1.554, 11.787], [8.454, 5.959, 6.255], [8.04, 1.179, 11.842], [5.266, 7.134, 16.293], [6.146, 5.033, 10.792], [3.634, 6.554, 8.237], [2.22, 6.694, 6.072], [0.074, 1.653, 11.674], [1.938, 1.7, 6.988], [7.77, 4.581, 5.665], [6.352, 8.117, 6.159], [4.83, 7.526, 6.014], [7.328, 4.499, 9.724], [7.132, 10.585, 12.746], [9.002, 3.714, 11.862], [3.028, 2.708, 6.286], [8.892, 8.8, 9.024], [8.701, 5.312, 9.278], [8.655, 2.882, 7.182], [9.112, 2.058, 9.626], [4.531, 0.734, 17.721], [5.016, 4.036, 11.312], [2.277, 2.603, 12.874], [9.123, 2.218, 11.243], [7.491, 9.409, 8.542], [9.236, 10.458, 5.456], [0.541, 7.594, 7.973], [0.427, 6.238, 13.69], [6.641, 9.567, 5.427], [3.904, 3.24, 8.634], [10.012, 4.357, 9.004], [6.708, 9.903, 9.82], [6.643, 8.289, 7.742], [4.214, 7.076, 9.7], [5.826, 4.138, 16.113], [4.586, 0.925, 10.008], [7.672, 0.173, 7.533], [9.284, 5.987, 13.334], [0.144, 10.117, 7.74], [0.609, 8.67, 5.572], [5.844, 3.1, 6.871], [0.024, 8.908, 8.821], [0.727, 7.261, 6.373], [7.322, 1.73, 5.347], [8.66, 5.303, 11.997], [1.282, 5.875, 12.414], [3.163, 6.574, 10.76], [1.306, 0.767, 5.815], [0.179, 10.134, 6.11], [5.264, 10.026, 10.474], [0.671, 2.4, 7.788], [5.079, 3.855, 17.582], [3.73, 6.478, 6.639], [7.495, 7.1, 5.613], [5.637, 10.322, 12.024], [7.357, 3.101, 6.253], [4.702, 9.143, 19.715], [7.145, 10.668, 17.239], [7.185, 7.495, 22.949], [0.682, 3.828, 19.274], [0.398, 7.649, 17.214], [8.333, 2.245, 23.377], [8.696, 7.461, 18.671], [8.659, 3.997, 21.564], [10.122, 10.641, 17.466], [9.89, 9.351, 19.734], [3.083, 5.742, 23.374], [0.685, 3.992, 21.371], [0.646, 9.245, 23.329], [0.774, 10.817, 19.247], [1.825, 1.02, 14.679], [8.334, 9.243, 23.377], [3.505, 2.469, 17.947], [5.934, 3.997, 21.364], [3.458, 7.655, 18.971], [1.155, 3.831, 16.131], [0.367, 7.472, 19.192], [7.185, 3.995, 22.95], [3.089, 9.249, 23.373], [5.893, 9.247, 23.318], [4.525, 9.247, 21.844], [2.176, 4.117, 17.897], [9.777, 9.246, 21.855], [3.088, 2.246, 23.373], [5.41, 3.033, 15.078], [3.404, 3.995, 21.556], [8.803, 8.654, 15.914], [6.442, 7.293, 17.409], [3.895, 7.601, 17.008], [3.409, 7.496, 21.564], [0.067, 10.47, 14.321], [4.524, 2.247, 21.843], [7.188, 0.494, 22.95], [0.644, 2.247, 23.332], [9.776, 2.246, 21.856], [1.938, 3.994, 22.954], [6.003, 0.461, 19.11], [2.637, 2.38, 16.062], [8.657, 7.498, 21.559], [5.888, 5.746, 23.321], [1.938, 7.495, 22.954], [5.935, 7.494, 21.362], [0.687, 7.498, 21.37], [4.833, 6.154, 19.635], [3.408, 0.498, 21.557], [1.9, 9.1, 19.146], [7.215, 2.181, 18.923], [1.943, 0.495, 22.955], [6.764, 0.782, 14.125], [6.719, 7.288, 19.439], [10.111, 5.542, 19.667], [10.089, 2.183, 19.737], [2.021, 1.884, 19.103], [0.64, 5.75, 23.322], [5.622, 8.104, 15.041], [8.331, 5.748, 23.373], [4.522, 5.745, 21.846], [0.367, 8.981, 15.682], [5.892, 2.248, 23.317], [2.033, 6.381, 19.27], [10.13, 3.794, 17.456], [6.224, 3.81, 19.301], [7.2, 9.342, 19.404], [8.661, 0.495, 21.564], [0.687, 0.494, 21.374], [5.936, 0.495, 21.364], [8.573, 9.302, 17.853], [9.772, 5.749, 21.849], [7.419, 4.119, 16.459], [7.666, 7.679, 14.267], [4.708, 2.345, 19.735], [5.022, 10.334, 15.644], [10.08, 9.859, 12.264], [2.082, 10.002, 15.925], [1.936, 10.532, 12.197], [2.319, 2.184, 10.374], [8.762, 5.63, 17.522], [0.767, 5.432, 15.028], [4.876, 2.286, 13.142], [0.167, 2.404, 15.239], [8.624, 1.987, 16.519], [7.386, 5.372, 19.323], [3.732, 0.696, 14.119], [2.086, 8.146, 11.801], [2.693, 4.514, 11.402]]}, "run_times": ["melt and quench of 2 cells with the learned potential PET-MAD, 64 runs (161 atoms): 1,942 to 5,912 s each on 4 vCPUs (AMD EPYC, Intel Xeon).", "r²SCAN relaxation, 128 runs (161 atoms): 113 to 760 s each on 16 vCPUs (AMD EPYC, Intel Xeon).", "HSE06 single point, 4 runs (161 atoms): 579 to 783 s each on 16 vCPUs (AMD EPYC, Intel Xeon)."]}